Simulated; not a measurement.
{"formula": "Ca2Mg2CuP3", "space_group": "P6_3/mmc", "property": "refractive index and optical absorption", "method": {"name": "r²SCAN by independent particles, moved to HSE06's gap, without excitons, local fields, phonons or spin–orbit coupling", "program": "dft", "known_error": "In our tests on 54 crystals with direct gaps over 1.2 eV, it missed the refractive index measured below the gap by 3% on average, while Abbe numbers were about a quarter too high, and absorption near the edge was often only half the measured."}, "notes": ["The onsets share the error of HSE06's gap. In our tests on 80 compounds of Cu or Ag, HSE06 missed the measured gap by 0.35 eV on average, and was usually too narrow."], "values": {"refractive_index_at_long_wavelengths": 2.83, "electronic_permittivity": 8.01, "refractive_index_at_589_nm": 3.25, "refractive_index_at_589_nm_by_polarisation": {"across c": 3.32, "along c": 3.09}, "birefringence_at_long_wavelengths": 0.081, "birefringence_at_589_nm": 0.233, "abbe_number": null, "onset_of_direct_absorption_at_1_per_μm_eV": 2.27, "onset_above_band_gap_eV": 1.13, "onset_of_direct_absorption_at_10_per_μm_eV": 2.83, "direct_absorption_at_589_nm_per_μm": 0, "efficiency_of_an_ideal_solar_cell_0.5_μm_thick_by_direct_absorption_percent": 6.9}, "structure": {"cell": {"a": 4.142, "c": 21.77}, "sites": [["Ca", "4e", 0, 0, 0.1615], ["Mg", "4f", "1/3", "2/3", 0.543], ["Cu", "2c", "1/3", "2/3", 0.25], ["P", "2d", "1/3", "2/3", 0.75], ["P", "4f", "1/3", "2/3", 0.0796]], "relaxed_in": "r²SCAN", "starting_structure": "a calculated one, made by putting other elements into a structure from the Materials Project or the Crystallography Open Database and relaxing it with the learned potential PET-OMat"}, "ground_state": {"method": "r²SCAN", "program": "dft", "energy_above_hull_meV_per_atom": 15, "magnetic_order": "none"}, "notes_on_the_results": {"notes": ["Every transition is moved up by 0.53 eV, which makes the least direct gap 2.27 eV, as in HSE06. The band gap in HSE06 is 1.14 eV, and without phonons nothing is absorbed between the two.", "The transition across r²SCAN's least direct gap, at Γ, is allowed: its Kane energy 2|p|²/m is 3.12 eV, as a mean over polarisations (4.7 across c and 0.00 along c). Several states lie at each end, and the Kane energy is summed over those at one end. Another strong transition lies only 0.04 eV higher, and isn't counted.", "Some polarisation reaches 1 per μm at 2.27 eV, and at 2.70 eV all of them do, a spread of 0.43 eV. By axis, it is first reached at 2.27 eV across c and 2.70 eV along c.", "Up to 9 eV, the mean ε₂, smoothed, has peaks of 13 at 3.9 eV and 12 at 5.9 eV.", "The mean index rises by 0.3856 from 656 to 486 nm, for an Abbe number of 5.8, which doesn't count, since the crystal absorbs at or near those wavelengths.", "Sunlight (AM1.5G) offers 42.8 mA/cm² above the band gap of 1.14 eV, of which a film 500 nm thick on a mirror, with no reflection at its front, absorbs 9.3 by direct transitions. With only the radiative loss of a perfect absorber with that gap, a film's efficiency would be 6.9%. With so indirect a gap a real film also absorbs with a phonon's help, as silicon does, and could be far more efficient.", "The remaining notes are on the crystal's structure and ground state.", "At its size, the gap in r²SCAN is typically 20 to 40% too narrow, by our tests, and can be under half the real one."]}, "run_times": {"this_property": ["HSE06 single point with band energies (16 atoms, 98 k-points, bands at 2 k-points): 61 s on 16 vCPUs (AMD EPYC).", "r²SCAN single point with independent-particle optics, 2 runs (16 atoms, 162 k-points): 31 s (1 k-point for the optics, 46 empty bands) and 9.4 min (83 empty bands) on 4 vCPUs (AMD EPYC).", "Together these used 56 vCPU-minutes."]}}